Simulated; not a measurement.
{"formula": "LiNb10O18", "space_group": "P2_1/c", "property": "Bader charges", "method": {"name": "r²SCAN, with Bader's analysis of the density", "program": "our DFT code", "known_error": "In our tests on over 100 crystals, our DFT code's and VASP's mean charges of an element differed by 0.01 e in the median, and by about 0.3 e at most, in perchlorates, where our DFT code's match a calculation with all the electrons."}, "notes": ["Sites are numbered by element in the order of the structure's list, and are given only where an element's atoms differ by 0.05 e or more.", "A Bader charge is not an oxidation state: in a salt it's usually smaller, and in an alloy it also counts how the atoms share the space.", "Our own script averages the atoms' charges, and gives any maximum of the density on a bond between two like atoms of a non-metal or metalloid to those atoms.", "Electrons between the atoms, as in an electride, count as an atom's unless the density has a maximum there."], "caution": "The crystal's structure or ground state is in some doubt; see the notes after the results.", "values": {"mean_charges_e": {"Li": 0.96, "Nb": 2.15, "O": -1.25}, "charges_of_unlike_sites_e": {"Nb1": 1.82, "Nb2": 1.71, "Nb3": 1.72, "Nb4": 2.75, "Nb5": 2.77, "O1": -1.28, "O2": -1.26, "O3": -1.25, "O4": -1.24, "O5": -1.27, "O6": -1.28, "O7": -1.23, "O8": -1.21, "O9": -1.22}, "mean_basin_volumes_Å3": {"Li": 5.1, "Nb": 10.9, "O": 13.4}}, "structure": {"cell": {"a": 7.895, "b": 9.393, "c": 10.229, "beta": 110.25}, "sites": [["Li", "2a", 0, 0, 0], ["Nb", "4e", 0.0065, 0.1154, 0.6704], ["Nb", "4e", 0.1762, 0.6259, 0.1252], ["Nb", "4e", 0.1979, 0.1251, 0.4823], ["Nb", "4e", 0.3927, 0.1104, 0.2695], ["Nb", "4e", 0.3856, 0.6388, 0.4414], ["O", "4e", 0.0118, 0.2391, 0.85], ["O", "4e", 0.1913, 0.7449, 0.4637], ["O", "4e", 0.2012, 0.0021, 0.3001], ["O", "4e", 0.1947, 0.5145, 0.3062], ["O", "4e", 0.2038, 0.2461, 0.1455], ["O", "4e", 0.4102, 0.0087, 0.0916], ["O", "4e", 0.3975, 0.5034, 0.1114], ["O", "4e", 0.4126, 0.7292, 0.2793], ["O", "4e", 0.4218, 0.2377, 0.4291]], "relaxed_in": "r²SCAN", "starting_structure": "a calculated one from the Materials Project"}, "ground_state": {"method": "r²SCAN", "program": "our DFT code", "energy_above_hull_meV_per_atom": 32, "magnetic_order": "none", "kind_of_order_is_decided_in_this_method": false}, "notes_on_the_results": {"notes": ["The remaining notes are on the crystal's structure and ground state.", "The magnetic order is undecided, since the lowest states are too close to rank with confidence.", "The ground state's Fermi level lies about 0.3 eV above a gap of about 0.4 eV, with 2 electrons between them for every 58 atoms."]}, "run_times": {"this_property": ["Our DFT code, r²SCAN single point with Bader charges (58 atoms, 120 k-points): 77 s on 16 vCPUs (AMD EPYC)."]}}